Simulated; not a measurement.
{"formula": "NiFeTa4O12", "space_group": "Cmmm", "property": "altermagnetism and spin splitting", "method": {"name": "r²SCAN+U (U = 2.4 eV on Ni and 2.5 eV on Fe)", "program": "dft", "known_error": "Its classing of a given order agreed with a second analysis for all 137 antiferromagnets in our tests, so it is as sure as the calculated order and structure."}, "notes": ["These values belong to the calculated collinear order, which may well not be the real one, and another order would have others.", "The values leave out spin–orbit coupling.", "The remaining notes are on the crystal's structure and ground state.", "In our tests on oxides, the gap in r²SCAN with a U missed measured ones by 0.5 eV on average, and was about as often too wide as too narrow.", "r²SCAN+U can choose the wrong magnetic order, or give one to a crystal that really has none."], "structure": {"cell": {"a": 6.704, "b": 6.733, "c": 9.158}, "sites": [["Ni", "2a", 0, 0, 0], ["Fe", "2c", 0.5, 0, 0.5], ["Ta", "4k", 0, 0, 0.3296], ["Ta", "4l", 0, 0.5, 0.1676], ["O", "4h", 0.189, 0, 0.5], ["O", "4i", 0, 0.3107, 0], ["O", "8n", 0, 0.2935, 0.32], ["O", "8o", 0.2033, 0, 0.1745]], "relaxed_in": "r²SCAN+U (U = 2.4 eV on Ni and 2.5 eV on Fe)", "starting_structure": "a guess, made by putting other elements into another crystal's structure, and relaxing or resizing it with learned potentials"}, "values": {"is_altermagnet": false, "largest_spin_moment_within_a_sphere_μB": 3.47}, "ground_state": {"method": "r²SCAN+U", "program": "dft", "energy_above_hull_meV_per_atom": 1, "magnetic_order": "antiferromagnetic"}, "notes_on_the_results": {"notes": ["In the calculated order, spins are opposed in half of the Fe–Fe pairs at 4.75 Å and in half of the Ni–Ni pairs at 4.75 Å. The real crystal's pattern can be another.", "It isn't an altermagnet, since a translation takes one spin's atoms to the other's, which makes the two spins' bands the same at every k-point. None of the orders that were searched is one."]}}